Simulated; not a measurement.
{"material": "Y(0001) on MoN(10−10) (δ-MoN structure)", "family": "metal films on ceramics with which they would react", "design": {"metal": "Y(0001)", "substrate": "MoN(10-10)"}, "interface": "Y(0001) on MoN(10−10) (δ-MoN structure)", "metal_structure": "hcp", "model": "A clean film on a clean face, at 0 K. It is strained to a common cell with at least six of its atoms to a layer, and never to a smaller one or a multiple of that, even where the two lattices match, so it usually meets the face at many different sites. The work of adhesion is the work to part them, or twice the metal's surface energy if that is less. The contact angle follows from it by the Young–Dupré equation.", "method": "r²SCAN+rVV10 with PAW at 450 eV, in the DFT code. The learned potential PET-MAD searched for the face's reconstruction and the film's placing, and DFT relaxed the lowest that it found, with the ceramic's lower half held and the film's outer layers rigid. There is no dipole correction. Each material's crystal and surface energy, and an insulator's band edges, were calculated once beforehand, and aren't among this design's timed runs.", "check_against_measurements": {"summary": "This method failed its check. On 45 pairs that would react, changes in the work of adhesion were 1.3 J/m² from those of liquid drops, mostly read at second hand, where 0.45 was allowed and predicting none gives 0.94. Under half of the large changes had the right sign. The drops' works were divided by 0.78, for temperature. A real drop lies on the products of its reaction, while this film lies on the unreacted crystal. The angle was not scored, and the height and any barrier are unchecked.", "properties": {}}, "known_limit": "The work to part is the strained film's, while the metal's surface energy is the unstrained one. The contact angle, the cap on the work of adhesion and any interface energy therefore mix the two, and may be biased where the strain changes the film's area by over 5%, as it does in this cell. The size of that bias wasn't calculated.", "warnings": ["To fit the cell, the film is strained by over 7% in one direction, far more than a thick film would hold. The work to part is that strained film's, while the metal's surface energy, which sets the contact angle and caps the work of adhesion, is the unstrained one."], "work_of_adhesion_J_per_m2": 2.42, "work_to_part_J_per_m2": 3.33, "work_to_part_before_sides_relax_J_per_m2": 3.94, "work_to_part_by_PET_MAD_J_per_m2": 2.92, "given_back_as_sides_relax_J_per_m2": {"film": 0.18, "ceramic": 0.44}, "contact_angle_degrees": 0, "metal_surface_energy_J_per_m2": 1.21, "ceramic_surface_energy_mean_of_both_faces_J_per_m2": 2.47, "first_layer_above_highest_ceramic_atom_angstrom": 1.6, "first_layer_to_nearest_ceramic_atom": {"Y–N": {"least_angstrom": 2.12, "mean_angstrom": 2.32, "film_atoms": 6, "film_atoms_near_the_least": 4, "near_means_within_angstrom": 0.35}, "Y–Mo": {"least_angstrom": 3.02, "mean_angstrom": 3.19, "film_atoms": 6, "film_atoms_near_the_least": 4, "near_means_within_angstrom": 0.35}}, "in_the_top_angstrom_of_a_cell_of_the_bare_face": "3 N and 4 Mo", "area_angstrom2": 64.4, "film_principal_strains": [0.0237, -0.0988], "angle_as_laid_between_film_shortest_in_plane_bond_and_face_shortest_repeat_degrees": 0.0, "k_mesh": [5, 2, 1], "crystals": ["MoN is indexed in P63mc, with a = 5.723 Å, c = 5.630 Å, as DFT relaxed it. It started from the Crystallography Open Database's entry 1532798, which PET-MAD relaxed first."], "structure_relaxed_by_PET_MAD": {"cell_angstrom": [[-5.723, 0.0, 0.0], [0.0, -11.26, 0.0], [0.0, 0.0, 30.618]], "elements": ["N", "N", "N", "N", "Mo", "Mo", "Mo", "Mo", "Mo", "Mo", "Mo", "Mo", "N", "N", "N", "N", "N", "N", "N", "N", "Mo", "Mo", "Mo", "Mo", "Mo", "Mo", "Mo", "Mo", "N", "N", "N", "N", "N", "N", "N", "N", "Mo", "Mo", "Mo", "Mo", "Mo", "Mo", "Mo", "Mo", "N", "N", "N", "N", "N", "N", "N", "N", "Mo", "Mo", "Mo", "Mo", "Mo", "Mo", "Mo", "Mo", "N", "N", "N", "N", "Y", "Y", "Y", "Y", "Y", "Y", "Y", "Y", "Y", "Y", "Y", "Y", "Y", "Y", "Y", "Y", "Y", "Y", "Y", "Y", "Y", "Y", "Y", "Y"], "positions_angstrom": [[-4.288, -1.444, 5.59], [-4.288, -7.074, 5.59], [-1.424, -1.434, 5.5], [-1.424, -7.064, 5.5], [-2.812, -2.805, 6.243], [-2.812, -8.435, 6.243], [-0.028, -0.058, 6.238], [-0.028, -5.687, 6.238], [-0.038, -2.807, 6.262], [-0.038, -8.437, 6.262], [-2.816, -5.682, 6.24], [-2.816, -0.052, 6.24], [-1.422, -4.247, 5.604], [-1.422, -9.876, 5.604], [-4.288, -4.239, 6.772], [-4.288, -9.869, 6.772], [-0.004, -1.382, 7.83], [-0.004, -7.012, 7.83], [-2.849, -1.468, 7.829], [-2.849, -7.098, 7.829], [-4.236, -5.621, 8.526], [-4.236, -11.251, 8.526], [-1.493, -5.609, 8.553], [-1.493, -11.239, 8.553], [-4.334, -2.847, 8.55], [-4.334, -8.477, 8.55], [-1.375, -2.837, 8.59], [-1.375, -8.467, 8.59], [0.0, -4.354, 9.42], [0.0, -9.984, 9.42], [-2.862, -4.176, 9.421], [-2.862, -9.806, 9.421], [-1.434, -1.439, 10.269], [-1.429, -7.088, 10.272], [-4.297, -1.354, 10.252], [-4.293, -7.003, 10.248], [-5.641, -2.818, 11.073], [-5.638, -8.453, 11.098], [-2.789, -0.008, 11.183], [-2.782, -5.632, 11.145], [-2.946, -2.807, 11.152], [-2.942, -8.429, 11.181], [-0.076, -5.699, 11.132], [-0.085, -0.058, 11.152], [-4.326, -4.272, 11.899], [-4.289, -9.9, 11.926], [-1.394, -4.181, 11.892], [-1.434, -9.804, 11.936], [-2.871, -1.43, 12.766], [-2.87, -7.0, 12.761], [-0.004, -1.404, 14.203], [0.014, -7.018, 14.247], [-1.403, -5.618, 13.492], [-1.411, -11.253, 13.534], [-4.345, -5.632, 13.504], [-4.336, -11.266, 13.528], [-1.393, -2.79, 13.467], [-1.39, -8.402, 13.528], [-4.345, -2.806, 13.476], [-4.332, -8.427, 13.504], [-2.866, -4.203, 14.122], [-2.871, -9.818, 14.416], [0.0, -4.203, 14.565], [-0.006, -9.84, 14.278], [-5.837, -2.294, 16.261], [-8.679, -0.328, 16.289], [-5.844, -6.023, 16.284], [-8.743, -4.143, 16.268], [-5.816, -9.777, 16.434], [-8.679, -7.974, 16.246], [-6.51, -4.147, 19.358], [-9.389, -2.246, 19.301], [-6.538, -7.892, 19.354], [-9.389, -6.056, 19.292], [-6.532, -0.409, 19.349], [-9.364, -9.777, 19.303], [-5.72, -2.269, 22.276], [-8.582, -0.392, 22.276], [-5.72, -6.022, 22.276], [-8.582, -4.146, 22.276], [-5.72, -9.776, 22.276], [-8.582, -7.899, 22.276], [-6.674, -4.146, 25.118], [-9.536, -2.269, 25.118], [-6.674, -7.899, 25.118], [-9.536, -6.022, 25.118], [-6.674, -0.393, 25.118], [-9.536, -9.776, 25.118]]}, "structure_relaxed_by_DFT": {"cell_angstrom": [[-5.723, 0.0, 0.0], [0.0, -11.26, 0.0], [0.0, 0.0, 30.618]], "elements": ["N", "N", "N", "N", "Mo", "Mo", "Mo", "Mo", "Mo", "Mo", "Mo", "Mo", "N", "N", "N", "N", "N", "N", "N", "N", "Mo", "Mo", "Mo", "Mo", "Mo", "Mo", "Mo", "Mo", "N", "N", "N", "N", "N", "N", "N", "N", "Mo", "Mo", "Mo", "Mo", "Mo", "Mo", "Mo", "Mo", "N", "N", "N", "N", "N", "N", "N", "N", "Mo", "Mo", "Mo", "Mo", "Mo", "Mo", "Mo", "Mo", "N", "N", "N", "N", "Y", "Y", "Y", "Y", "Y", "Y", "Y", "Y", "Y", "Y", "Y", "Y", "Y", "Y", "Y", "Y", "Y", "Y", "Y", "Y", "Y", "Y", "Y", "Y"], "positions_angstrom": [[-4.288, -1.444, 5.59], [-4.288, -7.074, 5.59], [-1.424, -1.434, 5.5], [-1.424, -7.064, 5.5], [-2.812, -2.805, 6.243], [-2.812, -8.435, 6.243], [-0.028, -0.058, 6.238], [-0.028, -5.687, 6.238], [-0.038, -2.807, 6.262], [-0.038, -8.437, 6.262], [-2.816, -5.682, 6.24], [-2.816, -0.052, 6.24], [-1.422, -4.247, 5.604], [-1.422, -9.876, 5.604], [-4.288, -4.239, 6.772], [-4.288, -9.869, 6.772], [-0.004, -1.382, 7.83], [-0.004, -7.012, 7.83], [-2.849, -1.468, 7.829], [-2.849, -7.098, 7.829], [-4.236, -5.621, 8.526], [-4.236, -11.251, 8.526], [-1.493, -5.609, 8.553], [-1.493, -11.239, 8.553], [-4.334, -2.847, 8.55], [-4.334, -8.477, 8.55], [-1.375, -2.837, 8.59], [-1.375, -8.467, 8.59], [0.0, -4.354, 9.42], [0.0, -9.984, 9.42], [-2.862, -4.176, 9.421], [-2.862, -9.806, 9.421], [-1.436, -1.427, 10.259], [-1.432, -7.069, 10.26], [-4.297, -1.375, 10.228], [-4.293, -7.012, 10.231], [-5.663, -2.842, 11.021], [-5.659, -8.473, 11.028], [-2.827, -0.012, 11.14], [-2.811, -5.64, 11.114], [-2.921, -2.819, 11.101], [-2.912, -8.449, 11.122], [-0.077, -5.673, 11.086], [-0.064, -0.054, 11.098], [-4.337, -4.254, 11.873], [-4.291, -9.88, 11.882], [-1.4, -4.19, 11.871], [-1.439, -9.825, 11.876], [-2.88, -1.416, 12.766], [-2.878, -7.009, 12.764], [-0.011, -1.396, 14.088], [-0.011, -7.02, 14.099], [-1.435, -5.626, 13.446], [-1.389, -11.253, 13.456], [-4.327, -5.64, 13.452], [-4.364, -11.256, 13.458], [-1.415, -2.776, 13.417], [-1.384, -8.421, 13.443], [-4.335, -2.775, 13.426], [-4.37, -8.413, 13.443], [-2.882, -4.189, 14.033], [-2.868, -9.807, 14.377], [-0.039, -4.204, 14.572], [-0.012, -9.839, 14.221], [-5.788, -2.317, 16.199], [-8.642, -0.408, 16.083], [-5.785, -6.055, 16.207], [-8.614, -4.193, 16.157], [-5.801, -9.813, 16.355], [-8.641, -7.938, 16.056], [-6.39, -4.171, 19.27], [-9.268, -2.279, 19.087], [-6.428, -7.907, 19.215], [-9.266, -6.064, 19.104], [-6.425, -0.437, 19.212], [-9.248, -9.795, 19.13], [-5.649, -2.29, 22.089], [-8.511, -0.414, 22.089], [-5.649, -6.044, 22.089], [-8.511, -4.167, 22.089], [-5.649, -9.797, 22.089], [-8.511, -7.92, 22.089], [-6.603, -4.167, 24.931], [-9.464, -2.29, 24.931], [-6.603, -7.92, 24.931], [-9.464, -6.044, 24.931], [-6.603, -0.414, 24.931], [-9.464, -9.797, 24.931]]}, "work_of_adhesion_is_capped": "The calculated work to part is larger than the metal's own work of cohesion, so the work of adhesion is the latter. The work to part is the interface's, and a margin of under about 0.1 J/m² doesn't settle which would break first.", "notes_on_the_results": {"warnings": ["The ceramic's top, from which the height is taken, is at its highest N, and 0.39 Å above the bare face's. Of the atoms in its outer 1 Å, 2 of 6 N have risen by 0.29 to 0.39 Å. The rest have kept their heights within 0.1 Å.", "By PET-MAD's energies of known phases, these two would react, by 0.98 eV an atom. This is their contact before any new phase has grown."]}, "run_times": ["search of a film's placings with PET-MAD (88 atoms): 78 s on 16 vCPUs (AMD EPYC).", "r²SCAN+rVV10 relaxation of a slab, 5 runs (24 to 88 atoms): 36 to 997 s each on 16 vCPUs (AMD EPYC, Intel Xeon)."]}